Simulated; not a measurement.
{"formula": "C16H24CoKO10", "space_group": "R3", "property": "effective masses", "method": {"name": "r²SCAN+rVV10 without spin–orbit coupling or phonons, as the bare bands' conductivity masses, averaged over each edge's carriers at 300 K", "program": "The DFT code and BoltzTraP2 26.3.1"}, "notes": ["A carrier's mass is the harmonic mean over directions.", "The distance to the next band is the least at one k-point, among the states within 0.1 eV of the edge.", "A density-of-states mass gives the effective density of states at 300 K, and can lie under the conductivity mass where a band isn't parabolic.", "Values are capped at 50 mₑ. A heavier mass is only rough, and the interpolation's noise can make it far too light.", "Coordinates of k are in the reciprocal axes of the conventional cell.", "The remaining notes are on the crystal's structure and ground state.", "In a crystal of molecules, the gap in r²SCAN+rVV10 was typically 35 to 45% narrower than by G₀W₀ in our tests."], "caution": "Some of these results are doubtful; see the notes after them.", "structure": {"cell": {"a": 13.643, "c": 9.674}, "sites": [["K", "3a", 0, 0, 0.009], ["Co", "3a", 0, 0, 0.4154], ["H", "9b", 0.0143, 0.6571, 0.2643], ["H", "9b", 0.0006, 0.7625, 0.8133], ["H", "9b", 0.0257, 0.3485, 0.9976], ["H", "9b", 0.0126, 0.5474, 0.759], ["H", "9b", 0.0596, 0.5083, 0.3247], ["H", "9b", 0.0865, 0.4163, 0.7957], ["H", "9b", 0.1407, 0.3609, 0.5101], ["H", "9b", 0.1759, 0.788, 0.9308], ["C", "3a", 0, 0, 0.596], ["C", "9b", 0.0022, 0.7424, 0.923], ["C", "9b", 0.0265, 0.5474, 0.6474], ["C", "9b", 0.063, 0.9237, 0.3579], ["C", "9b", 0.0743, 0.405, 0.6836], ["C", "9b", 0.146, 0.361, 0.6231], ["O", "3a", 0, 0, 0.7159], ["O", "9b", 0.0717, 0.2277, 0.9534], ["O", "9b", 0.101, 0.5618, 0.9864], ["O", "9b", 0.1723, 0.7398, 0.6653]], "relaxed_in": "r²SCAN+rVV10", "starting_structure": "a measured one from the Crystallography Open Database"}, "values": {"electron_mass_mₑ": 34, "electron_masses_by_direction_mₑ": {"in the ab plane": 31, "along c": 42}, "electron_density_of_states_mass_mₑ": 26, "effective_density_of_conduction_states_at_300_K_per_cm3": 3.3e+21, "conduction_bottom_at": "near k = (0.07, 0.07, 0)", "distance_to_the_next_conduction_band_eV": 0.0, "hole_mass_mₑ": "over 50", "hole_masses_by_direction_mₑ": {"in the ab plane": "over 50", "along c": "over 50"}, "hole_density_of_states_mass_mₑ": 43, "effective_density_of_valence_states_at_300_K_per_cm3": 7.2e+21, "valence_top_at": "zone-boundary point k = (0.5, 0, 0.5)", "distance_to_the_next_valence_band_eV": 0.0}, "ground_state": {"method": "r²SCAN+rVV10", "program": "dft", "energy_above_hull_meV_per_atom": 235, "magnetic_order": "none"}, "notes_on_the_results": {"notes": ["The valence band comes within 0.02 eV of its top at a point near k = (0.07, 0.07, 0) too.", "Holes, whose edge lies at the zone-boundary point k = (0.5, 0, 0.5): 870 mₑ in the ab plane and 330 along c, with a harmonic mean of 560. Their band comes within 0.02 eV of that edge at a point near k = (0.07, 0.07, 0), where the gap counts as direct. Their density-of-states mass, with all bands and valleys, is 43.4 mₑ. At the edge's own wavevector, the next band lies 0.01 eV lower. Among the states within 0.1 eV of the edge, that vertical distance falls to zero.", "HSE06 puts the conduction bottom at zone-boundary point k = (0.5, 0, 0.5), so the electrons' masses may differ from these.", "HSE06 puts the valence top at Γ, so the holes' masses may differ from these."], "on_the_method": {"known_error": "We have no test on crystals of molecules or on bands as narrow as its electrons' and holes', whose masses depend strongly on the functional, and whose real carriers often hop as small polarons."}}, "run_times": {"this_property": ["r²SCAN+rVV10 single point with band energies, 5 runs (52 atoms, 3×3×3 k-mesh): from 6 s (bands at 1 k-point) to 2.4 min (bands at 320 k-points) on 16 vCPUs, summing to 5.3 min.", "BoltzTraP2, band interpolation and Boltzmann transport (52 atoms, 11 bands, 61 irreducible k-points): 3 s on 4 vCPUs (AMD EPYC).", "Together these used 84 vCPU-minutes."]}}